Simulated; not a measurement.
{"formula": "LaMn2O5", "space_group": "Pbam", "property": "surface energy and band edges", "of": {"face": "(1 0 0)", "terminations": ["LaO2, with MnO2 at 0.44 Å beneath it as cut", "LaO2, with MnO2 at 0.44 Å beneath it as cut"]}, "method": {"name": "r²SCAN+U (U = 1.7 eV on Mn) on a slab, with HSE06 for the band edges that are marked so", "program": "dft", "known_error": "Magnets with a gap are untested, and on ten faces of other crystals ionisation energies were on average 0.8 eV too low in r²SCAN and 0.4 eV off in HSE06, and up to 1.7 and 1.1 too low. No slab in those tests had a U."}, "notes": ["The slab was started in the crystal's magnetic order, and no other was tried at the face.", "The band edges are the crystal's own, and leave out the face's states in the gap, which either side may hold.", "The moments are sizes, for each element's outermost atoms, however deep those lie. Each is within a sphere whose radius is about 0.4 of its atom's shortest bond, so a change in that bond at the face changes the value by that alone.", "The cut breaks 12.0 La–O (2.48 to 2.49 Å) and 4.0 Mn–O (2.14 to 2.15 Å) bonds per nm², for the two new faces together.", "The slab's two sides end in the same planes, but their atoms may lie differently, so its energy and stress are their means, and any pair of numbers has one for each.", "In the slab's middle, the orbitals that have a U started from the crystal's own filling. Near its faces they went on from a thinner slab's, which had started from that too. The free atoms were slightly shaken. The outer ions' other fillings weren't searched, and one may lie lower.", "The slab is bare and stoichiometric. A learned potential (PET-OMat) chose its cut and starting positions, from which r²SCAN+U relaxed it, with its middle held. A reconstruction may have been missed.", "The remaining notes are on the crystal's structure and ground state.", "In our tests on oxides, the gap in r²SCAN with a U missed measured ones by 0.5 eV on average, and was about as often too wide as too narrow.", "r²SCAN+U can choose the wrong magnetic order, or give one to a crystal that really has none."], "caution": "Some of these results are doubtful; see the notes after them.", "values": {"mean_surface_energy_J_per_m2": 1.1, "ionisation_energy_eV": [5.26, 5.15], "electron_affinity_eV": [3.37, 3.25], "ionisation_energy_hse06_eV": [5.95, 5.9], "electron_affinity_hse06_eV": [2.78, 2.73], "filled_surface_states_above_valence_top_eV": 0.24, "mean_tensile_surface_stress_averaged_over_directions_N_per_m": -0.5, "outer_atoms_move_out_from_slab_middle_A": [{"O": -0.08, "La": -0.2}, {"La": -0.2, "O": -0.08}], "moment_within_spheres_of_topmost_atoms_μB": [{"Mn": 3.15}, {"Mn": 3.15}], "their_moment_within_spheres_in_the_crystal_μB": [{"Mn": 3.28}, {"Mn": 3.28}]}, "structure": {"cell": {"a": 7.695, "b": 8.715, "c": 5.744}, "sites": [["La", "4g", 0.1462, 0.3268, 0], ["Mn", "4e", 0, 0, 0.2594], ["Mn", "4h", 0.0886, 0.6485, 0.5], ["O", "4f", 0, 0.5, 0.281], ["O", "4g", 0.1524, 0.0499, 0], ["O", "4h", 0.1507, 0.061, 0.5], ["O", "8i", 0.0942, 0.7946, 0.2524]], "relaxed_in": "r²SCAN+U (U = 1.7 eV on Mn)", "starting_structure": "a calculated one from the Materials Project", "slab": {"atoms": 192, "thickness_A": 23.1, "surface_cell": {"a": 5.74, "b": 17.43, "gamma": 90.0}}}, "ground_state": {"method": "r²SCAN+U", "program": "dft", "energy_above_hull_meV_per_atom": 0, "magnetic_order": "antiferromagnetic"}, "notes_on_the_results": {"notes": ["In HSE06 the crystal and the slab may have their open shells in different states, so its band edges are less sure."]}, "run_times": {"this_property": ["The learned potential PET-OMat, first guess at the structure, which DFT may not use (64 atoms): 9 s on 4 vCPUs (AMD EPYC).", "The learned potential PET-OMat, screening and relaxations of candidate slabs, 5 runs: from 12 s (at most 96 atoms) to 16 min (at most 200 atoms, 9 faces) on 16 vCPUs (AMD EPYC), summing to 23 min.", "r²SCAN+U relaxation in a fixed cell, 11 runs (spin-polarised): from 2.2 min (64 atoms, 20 k-points, 6 steps) to 15 min (128 atoms, 12 k-points, cell with vacuum, 8 steps) on 16 vCPUs (AMD EPYC), summing to 69 min.", "r²SCAN+U single point, 19 runs (spin-polarised): from 38 s (64 atoms, 20 k-points) to 14 min (192 atoms, 10 k-points, cell with vacuum) on 16 vCPUs, summing to 1.7 h.", "r²SCAN+U single point, 3 runs (spin-polarised, cell with vacuum): from 21 min (128 atoms, 80 k-points) to 39 min (192 atoms, 30 k-points) on 32 vCPUs, summing to 87 min.", "r²SCAN+U single point with band energies, 4 runs (spin-polarised): from 25 s (64 atoms, 12 k-points, bands at 1 k-point) to 23 min (192 atoms, 10 k-points, bands at 14 k-points, cell with vacuum) on 16 vCPUs, summing to 57 min.", "HSE06 single point with band energies (64 atoms, 8 k-points, bands at 2 k-points, spin-polarised): 1.8 min on 32 vCPUs (AMD EPYC).", "HSE06 single point, 3 runs (spin-polarised, cell with vacuum): from 2.0 h to 5.1 h (both of those: 128 atoms, 3 k-points) on 32 vCPUs, summing to 9.2 h.", "Together these used 409 vCPU-hours.", "These runs were for 5 cuts of its faces together."]}}